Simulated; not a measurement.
{"material": "amorphous Y₀.₇Ga₀.₃O₁.₅ on InAs", "family": "amorphous insulators on silicon, germanium and other cubic channels", "design": {"channel": "InAs", "host": "Y", "guest": "Ga", "share": 0.3, "nitrogen": 0}, "what": "one periodic stack of amorphous Y₀.₇Ga₀.₃O₁.₅ and InAs(001), with two interfaces", "formula": "Ga18In48Y42As40O102", "method": "A stack is periodic, with two abrupt interfaces on InAs(001), and has no native oxide, interlayer, hydrogen or fixed charge. Both of the channel's faces end in In. The insulator has just enough extra anions to take the electrons of the faces' cut bonds. The insulator was melted and quenched between the faces by the learned potential PET-MAD, with every mass set to 25 u, under restraints that keep the channel whole, its back bonds free of anions, the anions apart and the film unpolarised. Then r²SCAN relaxed it for up to about eight steps at one k-point, with the channel's inner planes held, and lined up the two sides by the potentials at their atoms. The insulator's edges are medians over 6 cells of the glass alone, which PET-MAD quenched and r²SCAN relaxed. They are from PBE0 with 1/ε∞ of exact exchange, in one snapshot of PET-MAD's zero-point and 300 K vibrations. The channel's edges are HSE06's at r²SCAN's lattice, with the valence edge raised as spin–orbit coupling raises r²SCAN's. The code is our DFT code, but for the channel's lattice and spin–orbit shift and the glass's ε∞, which are VASP's.", "check_against_measurements": {"summary": "This method failed its check, against internal photoemission from one group on 12 channels and photoemission from seven groups on silicon. Between channels, a change in the insulator's conduction edge over the channel's valence edge was 0.68 eV off (root mean square), where 0.5 was allowed and predicting no change gives 0.70. A change of insulator was 0.69 eV off for electrons, against 0.64, and 0.87 for holes, against 0.92. Without silica, both were about twice as far off as predicting no change. Against internal photoemission, the conduction edges of insulators other than silica lay 0.5 eV too low on silicon, on average, and 0.5 eV too high on germanium. Barriers for holes were 0.7 eV too high on average, and Al₂O₃'s and HfO₂'s on silicon 0.9 to 2.3 eV too high. Nine of the alloy channels weren't compared, SiGe among them. The channel's gap, which the barrier for electrons subtracts, is unchecked, as are the density, the permittivity and the bonds.", "properties": {}}, "caveats": ["The potential feels no long-range field, and it sets where the ions near the interface end up, and so the interface's dipole. Melting eight pairs again in r²SCAN moved their mean barriers by up to 0.7 eV, and the standard errors leave that out.", "A stack has a gap if r²SCAN gives it over 0.3 eV at its one k-point. The others are averaged in, and the mean is unsound if they are the majority.", "By our own rule, a cell is partly crystallised if its cations' strongest Bragg peak is over half a perfect crystal's. Glassy ones have 0.15 to 0.4 of it, and some lie between.", "The hybrid's gaps of these glasses can miss those of real films by about 2 eV either way. Silica's is 9.9 eV against a measured 8.9 (Afanas'ev and Stesmans, 2000)."], "this_stack": {"electron_barrier_ev": 2.516, "hole_barrier_ev": 2.781, "r2scan_gap_at_one_k_point_ev": 1.142}, "mean_of_all_stacks": {"electron_barrier_ev": 2.841, "hole_barrier_ev": 2.455, "percent_with_a_gap": 100.0}, "partly_crystallised": false, "strongest_bragg_peak_of_the_cations": 0.197, "mean_atom_of_the_channel_faces": {"bonds_to_insulator_anions": 2.438, "bonds_to_insulator_cations": 0.188, "bonds_along_the_face": 0.0, "share_with_under_four_bonds": 0.062}, "largest_force_left_ev_angstrom": 0.456, "quench_ps": 13.8, "structure_from_learned_potential": {"lattice_angstrom": [[12.219, 0.0, 0.0], [0.0, 12.219, 0.0], [0.0, 0.0, 32.931]], "sites_fractional": [["In", 0.0498, 0.9927, 0.472], ["In", 0.2656, 0.2389, 0.4752], ["In", 0.0235, 0.4758, 0.4804], ["In", 0.2602, 0.7605, 0.4776], ["In", 0.4815, 0.0086, 0.455], ["In", 0.7985, 0.2741, 0.4666], ["In", 0.5354, 0.5384, 0.4617], ["In", 0.7475, 0.7417, 0.4539], ["As", 0.1368, 0.3699, 0.4232], ["As", 0.3708, 0.1446, 0.4143], ["As", 0.138, 0.8637, 0.4182], ["As", 0.3752, 0.6342, 0.4213], ["As", 0.6414, 0.38, 0.4228], ["As", 0.8906, 0.1147, 0.4228], ["As", 0.6218, 0.8801, 0.4121], ["As", 0.8924, 0.6126, 0.4219], ["In", 0.0038, 0.2523, 0.3739], ["In", 0.2491, 0.0001, 0.3708], ["In", 0.9989, 0.7483, 0.3721], ["In", 0.2506, 0.5023, 0.3742], ["In", 0.5118, 0.2621, 0.3708], ["In", 0.7573, 0.0078, 0.3712], ["In", 0.4974, 0.7487, 0.3699], ["In", 0.759, 0.5069, 0.3715], ["As", 0.125, 0.125, 0.3247], ["As", 0.375, 0.375, 0.3247], ["As", 0.125, 0.625, 0.3247], ["As", 0.375, 0.875, 0.3247], ["As", 0.625, 0.125, 0.3247], ["As", 0.875, 0.375, 0.3247], ["As", 0.625, 0.625, 0.3247], ["As", 0.875, 0.875, 0.3247], ["In", 0.0, 0.0, 0.2783], ["In", 0.25, 0.25, 0.2783], ["In", 0.0, 0.5, 0.2783], ["In", 0.25, 0.75, 0.2783], ["In", 0.5, 0.0, 0.2783], ["In", 0.75, 0.25, 0.2783], ["In", 0.5, 0.5, 0.2783], ["In", 0.75, 0.75, 0.2783], ["As", 0.125, 0.375, 0.2319], ["As", 0.375, 0.125, 0.2319], ["As", 0.125, 0.875, 0.2319], ["As", 0.375, 0.625, 0.2319], ["As", 0.625, 0.375, 0.2319], ["As", 0.875, 0.125, 0.2319], ["As", 0.625, 0.875, 0.2319], ["As", 0.875, 0.625, 0.2319], ["In", 0.0, 0.25, 0.1855], ["In", 0.25, 0.0, 0.1855], ["In", 0.0, 0.75, 0.1855], ["In", 0.25, 0.5, 0.1855], ["In", 0.5, 0.25, 0.1855], ["In", 0.75, 0.0, 0.1855], ["In", 0.5, 0.75, 0.1855], ["In", 0.75, 0.5, 0.1855], ["As", 0.125, 0.125, 0.1391], ["As", 0.375, 0.375, 0.1391], ["As", 0.125, 0.625, 0.1391], ["As", 0.375, 0.875, 0.1391], ["As", 0.625, 0.125, 0.1391], ["As", 0.875, 0.375, 0.1391], ["As", 0.625, 0.625, 0.1391], ["As", 0.875, 0.875, 0.1391], ["In", 0.0116, 0.9889, 0.0924], ["In", 0.2512, 0.2484, 0.0938], ["In", 0.0048, 0.4994, 0.0906], ["In", 0.2406, 0.7582, 0.0909], ["In", 0.5006, 0.0004, 0.0915], ["In", 0.7453, 0.2569, 0.0952], ["In", 0.4975, 0.5039, 0.0922], ["In", 0.7503, 0.7524, 0.0901], ["As", 0.1496, 0.3841, 0.0425], ["As", 0.3774, 0.1338, 0.0462], ["As", 0.1104, 0.8612, 0.039], ["As", 0.3765, 0.6373, 0.0438], ["As", 0.6126, 0.3642, 0.0475], ["As", 0.8871, 0.1379, 0.0524], ["As", 0.6281, 0.8822, 0.043], ["As", 0.8809, 0.6242, 0.0409], ["In", 0.011, 0.2589, 0.0055], ["In", 0.2513, 0.9986, 0.0069], ["In", 0.9574, 0.7187, 0.9731], ["In", 0.3076, 0.4857, 0.9941], ["In", 0.5004, 0.2455, 0.9908], ["In", 0.7454, 0.0403, 0.0064], ["In", 0.4864, 0.7696, 0.9934], ["In", 0.7208, 0.5121, 0.0083], ["O", 0.3936, 0.2354, 0.5226], ["O", 0.1954, 0.3319, 0.5221], ["O", 0.5785, 0.8212, 0.5736], ["Y", 0.2457, 0.9753, 0.5435], ["O", 0.6912, 0.5998, 0.5873], ["Y", 0.0448, 0.2199, 0.537], ["O", 0.5523, 0.3651, 0.5879], ["Y", 0.9594, 0.9621, 0.5868], ["O", 0.0836, 0.8975, 0.8355], ["Ga", 0.2746, 0.9253, 0.9246], ["Y", 0.5765, 0.2414, 0.636], ["O", 0.7624, 0.2535, 0.9046], ["O", 0.2006, 0.1689, 0.5843], ["Ga", 0.2997, 0.2777, 0.5664], ["O", 0.1814, 0.6087, 0.5021], ["Ga", 0.1238, 0.9426, 0.6581], ["O", 0.6645, 0.2128, 0.8226], ["O", 0.451, 0.4079, 0.969], ["O", 0.9557, 0.0391, 0.5225], ["O", 0.6907, 0.4369, 0.5323], ["O", 0.1406, 0.9592, 0.6025], ["O", 0.4279, 0.1733, 0.9405], ["O", 0.5746, 0.4204, 0.7695], ["Y", 0.4287, 0.7597, 0.6008], ["O", 0.72, 0.126, 0.6279], ["O", 0.4325, 0.6662, 0.7575], ["O", 0.7048, 0.1922, 0.5102], ["O", 0.4751, 0.4761, 0.5172], ["O", 0.6108, 0.676, 0.4859], ["Y", 0.5193, 0.817, 0.5116], ["Y", 0.554, 0.8385, 0.7814], ["O", 0.7839, 0.832, 0.5048], ["O", 0.2119, 0.5059, 0.9447], ["Y", 0.568, 0.3041, 0.5251], ["O", 0.1594, 0.1597, 0.8492], ["Y", 0.4885, 0.0537, 0.8331], ["Ga", 0.1092, 0.5471, 0.8149], ["O", 0.5847, 0.9845, 0.5037], ["O", 0.8333, 0.4531, 0.859], ["O", 0.9884, 0.6052, 0.9264], ["O", 0.002, 0.6516, 0.8144], ["O", 0.79, 0.3416, 0.6229], ["Y", 0.2608, 0.6972, 0.7175], ["Y", 0.2732, 0.9726, 0.7403], ["O", 0.0961, 0.0179, 0.7642], ["Y", 0.2271, 0.3046, 0.8195], ["O", 0.4574, 0.5922, 0.9172], ["O", 0.6089, 0.1092, 0.9811], ["O", 0.8016, 0.8004, 0.9606], ["O", 0.6239, 0.0456, 0.8839], ["O", 0.231, 0.81, 0.8952], ["O", 0.8733, 0.5561, 0.6303], ["Y", 0.3205, 0.5425, 0.541], ["Y", 0.7256, 0.1376, 0.7608], ["O", 0.7708, 0.315, 0.7359], ["Y", 0.2876, 0.1746, 0.901], ["Ga", 0.5522, 0.4895, 0.937], ["O", 0.0646, 0.4035, 0.8194], ["Y", 0.6501, 0.9624, 0.6194], ["Ga", 0.5244, 0.0519, 0.7026], ["Y", 0.2989, 0.8479, 0.8346], ["O", 0.2119, 0.8121, 0.7708], ["O", 0.9315, 0.3304, 0.5008], ["O", 0.3665, 0.936, 0.5906], ["Y", 0.0572, 0.7421, 0.8797], ["O", 0.3718, 0.903, 0.9702], ["O", 0.2427, 0.3175, 0.671], ["O", 0.5639, 0.8179, 0.9361], ["O", 0.9481, 0.8239, 0.7534], ["Ga", 0.2588, 0.2125, 0.7088], ["O", 0.524, 0.7312, 0.6557], ["Y", 0.6412, 0.5883, 0.7593], ["Ga", 0.0682, 0.8678, 0.7805], ["O", 0.3681, 0.0044, 0.8878], ["Y", 0.3856, 0.4344, 0.6437], ["Y", 0.3329, 0.0777, 0.6307], ["O", 0.1871, 0.2728, 0.751], ["O", 0.1662, 0.104, 0.4988], ["O", 0.2974, 0.5429, 0.685], ["Y", 0.1535, 0.455, 0.7116], ["Y", 0.9923, 0.1354, 0.7286], ["O", 0.9614, 0.1473, 0.5978], ["Y", 0.8049, 0.6402, 0.8447], ["O", 0.9465, 0.5609, 0.5277], ["O", 0.4838, 0.8605, 0.8414], ["O", 0.2589, 0.4243, 0.5915], ["Ga", 0.5633, 0.8264, 0.6938], ["O", 0.9405, 0.2362, 0.6738], ["Y", 0.0717, 0.4533, 0.9104], ["Y", 0.8697, 0.4152, 0.6806], ["O", 0.2064, 0.0478, 0.9465], ["O", 0.1378, 0.8515, 0.5173], ["O", 0.699, 0.4481, 0.949], ["Y", 0.5244, 0.3436, 0.8272], ["Y", 0.89, 0.3844, 0.7913], ["O", 0.1525, 0.5757, 0.8677], ["Ga", 0.5785, 0.5084, 0.5675], ["Ga", 0.3598, 0.5822, 0.795], ["Ga", 0.8834, 0.1796, 0.9248], ["O", 0.6345, 0.6921, 0.8158], ["O", 0.7506, 0.812, 0.6362], ["O", 0.6507, 0.9517, 0.688], ["O", 0.9426, 0.7777, 0.5821], ["Ga", 0.8457, 0.2027, 0.6281], ["O", 0.3701, 0.7191, 0.5358], ["O", 0.1493, 0.0975, 0.6786], ["O", 0.807, 0.5593, 0.7817], ["O", 0.6146, 0.0033, 0.7857], ["O", 0.7, 0.5036, 0.6996], ["O", 0.7795, 0.958, 0.5724], ["O", 0.3613, 0.1063, 0.7042], ["Ga", 0.1111, 0.4697, 0.6033], ["O", 0.6901, 0.6482, 0.8969], ["O", 0.3556, 0.9848, 0.7959], ["O", 0.8771, 0.0897, 0.8743], ["O", 0.2328, 0.3517, 0.8858], ["O", 0.8804, 0.7888, 0.8675], ["O", 0.9855, 0.2799, 0.9432], ["O", 0.9803, 0.8947, 0.6589], ["O", 0.0922, 0.6431, 0.7022], ["Y", 0.0911, 0.2479, 0.635], ["O", 0.5258, 0.3667, 0.6789], ["Ga", 0.7249, 0.1449, 0.867], ["O", 0.3994, 0.2165, 0.8385], ["Y", 0.7116, 0.6399, 0.6552], ["O", 0.1182, 0.6178, 0.5968], ["Y", 0.0249, 0.0767, 0.8282], ["O", 0.0609, 0.4299, 0.6553], ["O", 0.3653, 0.9073, 0.4895], ["Y", 0.5159, 0.013, 0.936], ["O", 0.8608, 0.6923, 0.6931], ["O", 0.2323, 0.8649, 0.684], ["Y", 0.8381, 0.4586, 0.5708], ["O", 0.2143, 0.5604, 0.7726], ["O", 0.023, 0.3615, 0.5814], ["O", 0.0153, 0.842, 0.9346], ["O", 0.4453, 0.5686, 0.5944], ["O", 0.6117, 0.6299, 0.9821], ["O", 0.5968, 0.1776, 0.7169], ["O", 0.849, 0.0602, 0.9554], ["Y", 0.7619, 0.0158, 0.5112], ["Y", 0.9484, 0.6428, 0.7477], ["O", 0.849, 0.0414, 0.7272], ["O", 0.5845, 0.4168, 0.8834], ["O", 0.3678, 0.4472, 0.822], ["Ga", 0.7349, 0.403, 0.8961], ["Ga", 0.6292, 0.3659, 0.7205], ["Y", 0.5306, 0.712, 0.8735], ["Y", 0.9897, 0.6894, 0.6452], ["Y", 0.3162, 0.5203, 0.8869], ["Ga", 0.6843, 0.7206, 0.9451], ["O", 0.928, 0.197, 0.7873], ["O", 0.3941, 0.2399, 0.6128], ["O", 0.5073, 0.0652, 0.6448], ["O", 0.6568, 0.7554, 0.7293], ["Y", 0.0578, 0.6949, 0.5411], ["O", 0.3629, 0.6667, 0.8422], ["Y", 0.8672, 0.9126, 0.9131], ["O", 0.9761, 0.4539, 0.7365], ["Y", 0.8293, 0.8744, 0.7018], ["Y", 0.7627, 0.7665, 0.5674], ["O", 0.4605, 0.9118, 0.7219]]}, "structure_after_r2scan": {"lattice_angstrom": [[12.219, 0.0, 0.0], [0.0, 12.219, 0.0], [0.0, 0.0, 32.931]], "sites_fractional": [["In", 0.0271, 0.9978, 0.4657], ["In", 0.2424, 0.2277, 0.4753], ["In", 0.0399, 0.4353, 0.4905], ["In", 0.253, 0.7371, 0.4785], ["In", 0.4681, 0.9966, 0.4581], ["In", 0.7795, 0.2683, 0.4713], ["In", 0.5286, 0.5175, 0.4614], ["In", 0.735, 0.7296, 0.4514], ["As", 0.1274, 0.3639, 0.4215], ["As", 0.3644, 0.1376, 0.4167], ["As", 0.1315, 0.857, 0.4199], ["As", 0.3704, 0.6215, 0.4214], ["As", 0.6417, 0.373, 0.4204], ["As", 0.8792, 0.1187, 0.4219], ["As", 0.6125, 0.8775, 0.413], ["As", 0.89, 0.6092, 0.4229], ["In", 0.9988, 0.2487, 0.373], ["In", 0.2433, 0.9937, 0.3722], ["In", 0.9933, 0.7449, 0.373], ["In", 0.2441, 0.4961, 0.3738], ["In", 0.5059, 0.2551, 0.3722], ["In", 0.7517, 0.0016, 0.3716], ["In", 0.4917, 0.7428, 0.3706], ["In", 0.7595, 0.5073, 0.3719], ["As", 0.125, 0.125, 0.3247], ["As", 0.375, 0.375, 0.3247], ["As", 0.125, 0.625, 0.3247], ["As", 0.375, 0.875, 0.3247], ["As", 0.625, 0.125, 0.3247], ["As", 0.875, 0.375, 0.3247], ["As", 0.625, 0.625, 0.3247], ["As", 0.875, 0.875, 0.3247], ["In", 0.0, 0.0, 0.2783], ["In", 0.25, 0.25, 0.2783], ["In", 0.0, 0.5, 0.2783], ["In", 0.25, 0.75, 0.2783], ["In", 0.5, 0.0, 0.2783], ["In", 0.75, 0.25, 0.2783], ["In", 0.5, 0.5, 0.2783], ["In", 0.75, 0.75, 0.2783], ["As", 0.125, 0.375, 0.2319], ["As", 0.375, 0.125, 0.2319], ["As", 0.125, 0.875, 0.2319], ["As", 0.375, 0.625, 0.2319], ["As", 0.625, 0.375, 0.2319], ["As", 0.875, 0.125, 0.2319], ["As", 0.625, 0.875, 0.2319], ["As", 0.875, 0.625, 0.2319], ["In", 0.0, 0.25, 0.1855], ["In", 0.25, 0.0, 0.1855], ["In", 0.0, 0.75, 0.1855], ["In", 0.25, 0.5, 0.1855], ["In", 0.5, 0.25, 0.1855], ["In", 0.75, 0.0, 0.1855], ["In", 0.5, 0.75, 0.1855], ["In", 0.75, 0.5, 0.1855], ["As", 0.125, 0.125, 0.1391], ["As", 0.375, 0.375, 0.1391], ["As", 0.125, 0.625, 0.1391], ["As", 0.375, 0.875, 0.1391], ["As", 0.625, 0.125, 0.1391], ["As", 0.875, 0.375, 0.1391], ["As", 0.625, 0.625, 0.1391], ["As", 0.875, 0.875, 0.1391], ["In", 0.0113, 0.9888, 0.092], ["In", 0.2507, 0.2476, 0.0932], ["In", 0.0042, 0.4983, 0.0906], ["In", 0.24, 0.7578, 0.0903], ["In", 0.5006, 0.9995, 0.0912], ["In", 0.7452, 0.2566, 0.0947], ["In", 0.4983, 0.5022, 0.0918], ["In", 0.7491, 0.7518, 0.0899], ["As", 0.1442, 0.3803, 0.0415], ["As", 0.3757, 0.1305, 0.0455], ["As", 0.1062, 0.8581, 0.0386], ["As", 0.3757, 0.6341, 0.0439], ["As", 0.6087, 0.3586, 0.0468], ["As", 0.881, 0.1324, 0.0515], ["As", 0.6236, 0.8765, 0.0422], ["As", 0.8771, 0.6208, 0.0409], ["In", 0.0024, 0.254, 0.0052], ["In", 0.2501, 0.9931, 0.0062], ["In", 0.95, 0.7105, 0.9724], ["In", 0.3038, 0.4824, 0.9945], ["In", 0.4956, 0.239, 0.9887], ["In", 0.7393, 0.0336, 0.0053], ["In", 0.4816, 0.763, 0.9918], ["In", 0.7165, 0.5073, 0.0077], ["O", 0.3656, 0.2356, 0.5236], ["O", 0.1521, 0.3204, 0.5178], ["O", 0.5675, 0.7971, 0.573], ["Y", 0.2307, 0.9493, 0.5416], ["O", 0.6794, 0.576, 0.5863], ["Y", 0.0269, 0.1925, 0.5404], ["O", 0.5317, 0.3468, 0.5942], ["Y", 0.9458, 0.9352, 0.5852], ["O", 0.0725, 0.8831, 0.8351], ["Ga", 0.2684, 0.9152, 0.9237], ["Y", 0.5536, 0.2073, 0.6411], ["O", 0.7518, 0.2424, 0.9037], ["O", 0.1825, 0.1501, 0.5851], ["Ga", 0.29, 0.2513, 0.5721], ["O", 0.1752, 0.5763, 0.5037], ["Ga", 0.1052, 0.9185, 0.6566], ["O", 0.6543, 0.1989, 0.8208], ["O", 0.4463, 0.4031, 0.9693], ["O", 0.9406, 0.0166, 0.5215], ["O", 0.6796, 0.3999, 0.5357], ["O", 0.1256, 0.9349, 0.6008], ["O", 0.4216, 0.1656, 0.939], ["O", 0.5601, 0.4048, 0.7705], ["Y", 0.4165, 0.7361, 0.5986], ["O", 0.699, 0.1048, 0.6255], ["O", 0.4229, 0.6537, 0.7582], ["O", 0.6811, 0.171, 0.508], ["O", 0.4733, 0.4528, 0.5175], ["O", 0.6041, 0.6554, 0.484], ["Y", 0.5124, 0.7965, 0.5103], ["Y", 0.54, 0.8194, 0.7793], ["O", 0.7568, 0.8158, 0.5047], ["O", 0.2068, 0.5026, 0.9454], ["Y", 0.5493, 0.2769, 0.5308], ["O", 0.1513, 0.1506, 0.848], ["Y", 0.4731, 0.0395, 0.8305], ["Ga", 0.0987, 0.5333, 0.8151], ["O", 0.5654, 0.9704, 0.5084], ["O", 0.8224, 0.4404, 0.858], ["O", 0.9812, 0.5947, 0.9268], ["O", 0.9907, 0.637, 0.8142], ["O", 0.7811, 0.3192, 0.6235], ["Y", 0.2496, 0.6856, 0.7168], ["Y", 0.2525, 0.9652, 0.7385], ["O", 0.0807, 0.0014, 0.7645], ["Y", 0.2228, 0.2977, 0.8201], ["O", 0.4495, 0.5873, 0.9178], ["O", 0.6033, 0.1018, 0.9792], ["O", 0.7943, 0.7913, 0.9595], ["O", 0.614, 0.0325, 0.8812], ["O", 0.2217, 0.8013, 0.8943], ["O", 0.8624, 0.5304, 0.6308], ["Y", 0.3163, 0.5157, 0.5399], ["Y", 0.7089, 0.1216, 0.7584], ["O", 0.7515, 0.2967, 0.7349], ["Y", 0.2796, 0.1648, 0.9003], ["Ga", 0.5465, 0.4852, 0.9371], ["O", 0.0563, 0.3886, 0.8173], ["Y", 0.6355, 0.935, 0.6185], ["Ga", 0.5141, 0.0196, 0.7038], ["Y", 0.2845, 0.8362, 0.8326], ["O", 0.1982, 0.7999, 0.7693], ["O", 0.9103, 0.3072, 0.5082], ["O", 0.3497, 0.9081, 0.5892], ["Y", 0.048, 0.7296, 0.8797], ["O", 0.3661, 0.8947, 0.9695], ["O", 0.2412, 0.299, 0.669], ["O", 0.5579, 0.8106, 0.9344], ["O", 0.9361, 0.8044, 0.7524], ["Ga", 0.313, 0.234, 0.7106], ["O", 0.5115, 0.703, 0.6537], ["Y", 0.6308, 0.5706, 0.7595], ["Ga", 0.0539, 0.8497, 0.7806], ["O", 0.3614, 0.9943, 0.8872], ["Y", 0.3763, 0.425, 0.6432], ["Y", 0.3152, 0.04, 0.6323], ["O", 0.2368, 0.2927, 0.7519], ["O", 0.1506, 0.0876, 0.4986], ["O", 0.2885, 0.5304, 0.6843], ["Y", 0.1497, 0.4385, 0.7125], ["Y", 0.971, 0.1018, 0.7258], ["O", 0.9457, 0.119, 0.5996], ["Y", 0.7961, 0.6263, 0.8436], ["O", 0.9428, 0.5306, 0.5292], ["O", 0.4709, 0.8493, 0.8384], ["O", 0.2505, 0.3975, 0.5906], ["Ga", 0.5455, 0.7974, 0.6925], ["O", 0.9231, 0.2116, 0.6744], ["Y", 0.0674, 0.4421, 0.9123], ["Y", 0.8605, 0.3914, 0.6801], ["O", 0.2017, 0.0387, 0.9461], ["O", 0.1388, 0.8138, 0.5197], ["O", 0.6935, 0.4401, 0.9488], ["Y", 0.5145, 0.3311, 0.8286], ["Y", 0.8815, 0.3663, 0.7907], ["O", 0.1426, 0.5623, 0.8677], ["Ga", 0.5691, 0.4828, 0.5687], ["Ga", 0.3489, 0.5703, 0.7956], ["Ga", 0.8743, 0.1704, 0.9236], ["O", 0.6245, 0.6783, 0.815], ["O", 0.7394, 0.7853, 0.6351], ["O", 0.636, 0.9209, 0.687], ["O", 0.9298, 0.7511, 0.5804], ["Ga", 0.8283, 0.1777, 0.628], ["O", 0.367, 0.6923, 0.5334], ["O", 0.1239, 0.0634, 0.6772], ["O", 0.7969, 0.5412, 0.7808], ["O", 0.5879, 0.9924, 0.7792], ["O", 0.6748, 0.4809, 0.6979], ["O", 0.7669, 0.9334, 0.5727], ["O", 0.3553, 0.0928, 0.7051], ["Ga", 0.1007, 0.4421, 0.6055], ["O", 0.6806, 0.6373, 0.8957], ["O", 0.3337, 0.977, 0.7949], ["O", 0.8684, 0.0801, 0.8729], ["O", 0.2236, 0.3429, 0.8876], ["O", 0.8708, 0.7751, 0.8676], ["O", 0.9755, 0.2723, 0.9424], ["O", 0.9639, 0.8652, 0.6574], ["O", 0.0826, 0.6253, 0.7017], ["Y", 0.0804, 0.2186, 0.6387], ["O", 0.4872, 0.3326, 0.6862], ["Ga", 0.7147, 0.1337, 0.8658], ["O", 0.3903, 0.2055, 0.84], ["Y", 0.7004, 0.6144, 0.6536], ["O", 0.1058, 0.59, 0.5993], ["Y", 0.0175, 0.0658, 0.8271], ["O", 0.0533, 0.4015, 0.6578], ["O", 0.3562, 0.8876, 0.4893], ["Y", 0.5089, 0.0051, 0.9342], ["O", 0.8472, 0.665, 0.6934], ["O", 0.2223, 0.8504, 0.6823], ["Y", 0.8327, 0.4282, 0.5706], ["O", 0.2045, 0.5504, 0.7732], ["O", 0.011, 0.3345, 0.585], ["O", 0.008, 0.8329, 0.9337], ["O", 0.432, 0.5475, 0.5938], ["O", 0.6066, 0.623, 0.9811], ["O", 0.5872, 0.1504, 0.7109], ["O", 0.8428, 0.0506, 0.9543], ["Y", 0.744, 0.9975, 0.5126], ["Y", 0.9401, 0.6224, 0.7471], ["O", 0.8261, 0.0142, 0.7269], ["O", 0.5753, 0.4086, 0.884], ["O", 0.3612, 0.4381, 0.8244], ["Ga", 0.7258, 0.393, 0.896], ["Ga", 0.6105, 0.3512, 0.7208], ["Y", 0.5208, 0.7036, 0.8723], ["Y", 0.9763, 0.6671, 0.6447], ["Y", 0.3084, 0.5125, 0.8878], ["Ga", 0.6777, 0.7124, 0.9432], ["O", 0.9201, 0.179, 0.7841], ["O", 0.3869, 0.1957, 0.6115], ["O", 0.4896, 0.0274, 0.6459], ["O", 0.6439, 0.7329, 0.7281], ["Y", 0.0504, 0.6664, 0.5424], ["O", 0.352, 0.657, 0.8423], ["Y", 0.8601, 0.9024, 0.912], ["O", 0.9669, 0.4337, 0.7364], ["Y", 0.8109, 0.8462, 0.7009], ["Y", 0.7501, 0.7418, 0.566], ["O", 0.4424, 0.8833, 0.7209]]}, "definitions": "The barrier for holes is the channel's valence edge less the insulator's, and that for electrons is the insulator's conduction edge less the channel's. By our own rule, the glass's valence edge passes over one filled level for every 20 anions, which in oxides usually puts it 0.2 to 0.7 eV under the highest, and with nitrogen can put it further. Its conduction edge passes over up to as many empty levels that are spread over fewer than ten atoms.", "run_times": ["r²SCAN and HSE06 on the channel's crystal in our DFT code (8 atoms): 52 s on 16 vCPUs (AMD EPYC).", "melt, quench and vibrations of the glass with PET-MAD, 6 runs (100 atoms): 1,458 to 2,044 s each on 4 vCPUs (AMD EPYC).", "r²SCAN relaxation of the glass in our DFT code, 6 runs (100 atoms): 153 to 437 s each on 16 vCPUs (AMD EPYC, Intel Xeon).", "levels of the glass in our DFT code, once with HSE06 and twice with dielectric-dependent PBE0, 6 runs (100 atoms): 248 to 917 s each on 16 vCPUs (AMD EPYC, Intel Xeon).", "melt and quench of the insulator on the channel with PET-MAD, 10 runs (250 atoms): 782 to 4,488 s each on 16 vCPUs (AMD EPYC, Intel Xeon).", "r²SCAN relaxation of the stack in our DFT code, 10 runs (250 atoms): 292 to 782 s each on 16 vCPUs (AMD EPYC, Intel Xeon)."]}